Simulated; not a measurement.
{"formula": "NaLiPaCl6", "space_group": "P-31c", "property": "electric field gradients and quadrupole couplings", "method": {"name": "r²SCAN+rVV10", "program": "dft", "known_error": "In our tests on 74 crystals, none a known magnet or with a U, 83 quadrupole couplings lay typically 10% from the measured ones, but small ones can be far off, and in four salts with nearly degenerate d orbitals Fe's Mössbauer splittings were mostly 1.6 to 3 times too large."}, "notes": ["The gradients are for atoms at rest. Vzz is the tensor's principal value of largest size. A coupling is the size of eQVzz/h, for the isotope's tabulated quadrupole moment Q (Stone, IAEA, INDC(NDS)-0833, 2021).", "Spin–orbit coupling is left out, which can move the gradients at and beside Pa. In our tests it moved some heavy elements' by next to nothing, and Bi's in Bi₂Se₃ by over half.", "The gradients are those of the magnetic state, whose order, uneven filling of the orbitals or slight distortion can give a site a gradient or an asymmetry that the structure's symmetry forbids. Where it makes a site's atoms differ, the largest is given. An NQR line leaves out the hyperfine field of that order, which would split it.", "The remaining notes are on the crystal's structure and ground state.", "Few compounds of Pa have been made, so a missing competing phase is likelier than usual.", "A partly filled 5f shell has several states in r²SCAN, and a calculation can end in one that is up to 0.1 eV per atom above the lowest, with another gap and another ranking of the magnetic orders.", "r²SCAN puts the filled 5f levels of protactinium too high and the empty ones too low, so the real gap may be much wider than r²SCAN's, as it was by 1.5 to 2 eV in our tests of three dioxides.", "With spin–orbit coupling a gap in r²SCAN+rVV10 is usually too narrow, so it needn't be nearer the real one than the gap without.", "r²SCAN+rVV10 can choose the wrong magnetic order, or give one to a crystal that really has none."], "caution": "The crystal's structure or ground state is in some doubt; see the notes after the results.", "structure": {"cell": {"a": 6.614, "c": 12.173}, "sites": [["Na", "2b", 0, 0, 0], ["Li", "2c", "1/3", "2/3", 0.25], ["Pa", "2d", "2/3", "1/3", 0.25], ["Cl", "12i", 0.0098, 0.3543, 0.1289]], "relaxed_in": "r²SCAN+rVV10", "starting_structure": "a calculated one from the Alexandria database"}, "values": {"sites": {"Na": {"Vzz_1e21_V_per_m2": 0.0}, "Li": {"Vzz_1e21_V_per_m2": -0.016, "asymmetry": 0.0, "isotope": "7Li", "quadrupole_coupling_size_MHz": 0.015, "highest_NQR_line_MHz": 0.008}, "Pa": {"Vzz_1e21_V_per_m2": null}, "Cl": {"Vzz_1e21_V_per_m2": -3.53, "asymmetry": 0.74, "Vzz_axis": "at 82° to its shortest bond (to Li)", "isotope": "35Cl", "quadrupole_coupling_size_MHz": 6.97, "highest_NQR_line_MHz": 3.79}}}, "ground_state": {"method": "r²SCAN+rVV10", "program": "dft", "energy_above_hull_meV_per_atom": 0, "magnetic_order": "ferromagnetic", "kind_of_order_is_decided_in_this_method": false}, "notes_on_the_results": {"notes": ["In 10²¹ V/m², Vzz comes out as +7.23 (asymmetry 0.00) at Pa. That isn't given as a value, since the f shell may be partly filled, and this calculation can't be relied on for which of its orbitals are filled.", "By Löwdin's projections, Cl's p orbital along the axis of Vzz holds 1.86 electrons, and the two across it 1.80 each on average. These counts move charge from anions to cations, so they compare only between sites with like neighbours, and to about 0.03 electron. In our tests an imbalance of under 0.2 electron followed the gradient poorly.", "At Na, Vzz is under 0.005 in size, and is counted as zero.", "The remaining notes are on the crystal's structure and ground state.", "The ground state's moments on protactinium are the spins alone, without the orbital moments that spin–orbit coupling brings. The real moments on protactinium, and their order, may be quite different, or they may vanish.", "The magnetic order is undecided, since the lowest states are too close to rank with confidence."]}, "run_times": {"this_property": ["r²SCAN+rVV10 single point with electric field gradients (18 atoms, 108 k-points, spin-polarised): 25 s on 16 vCPUs (AMD EPYC).", "r²SCAN+rVV10 single point (18 atoms, 108 k-points, spin-polarised): 24 s on 16 vCPUs (AMD EPYC).", "Together these used 13 vCPU-minutes."]}}